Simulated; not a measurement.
{"formula": "AuGe5Se4", "space_group": "I4/mmm", "property": "relaxed structure and formation energy", "method": {"name": "r²SCAN", "program": "dft", "known_error": "On compounds other than oxides and halides in our tests, it missed measured formation enthalpies by 0.06 eV per atom and volumes by 1.6% on average. Its competing phases and elements may have used any of our builds. Put on one zero, their energies agreed within 0.13 meV per atom in nine of ten, but about one magnetic run in fifty ended in another state."}, "notes": ["A learned potential took the relaxation's first steps, and DFT finished it. No distortion of lower symmetry was looked for, except any that an order of spins or orbitals brings, so the crystal may be unstable against one.", "The values with spin–orbit coupling rest on a further run, with no atom moved. All the others leave it out.", "The hull is built from a list of measured and predicted phases of these elements, in the same method. Most of those were relaxed by a learned potential and then loosely by DFT, which in a few left the potential's cell as it was.", "In our tests the cohesive energies of 22 transition metals missed by 0.4 eV per atom on average, and a compound carries its elements' errors in proportion.", "The states at the Fermi level are averaged over about 0.1 eV.", "A label such as Ge1 counts that element's sites, in the structure's order.", "The formation energy is relative to fcc Au, diamond Ge and trigonal Se.", "Our list of phases has no other structure of this formula, so none was compared."], "structure": {"cell": {"a": 3.918, "c": 27.746}, "sites": [["Au", "2a", 0, 0, 0], ["Ge", "2b", 0, 0, 0.5], ["Ge", "4e", 0, 0, 0.0956], ["Ge", "4e", 0, 0, 0.2999], ["Se", "4e", 0, 0, 0.1989], ["Se", "4e", 0, 0, 0.3982]], "relaxed_in": "r²SCAN", "before_relaxation": {"source": "a calculated one from the Alexandria database", "space_group": "I4/mmm", "cell": {"a": 3.964, "c": 27.931}, "sites": [["Au", "2a", 0, 0, 0], ["Ge", "2b", 0, 0, 0.5], ["Ge", "4e", 0, 0, 0.0969], ["Ge", "4e", 0, 0, 0.3001], ["Se", "4e", 0, 0, 0.1985], ["Se", "4e", 0, 0, 0.3985]]}}, "values": {"formation_energy_eV_per_atom": -0.065, "energy_above_hull_meV_per_atom": 125, "cohesive_energy_eV_per_atom": 3.36, "band_gap_eV": 0.0, "states_at_fermi_level_per_eV_per_atom": 0.2, "unenhanced_sommerfeld_coefficient_mJ_per_K2_per_mol_of_atoms": 0.48, "density_g_per_cm3": 6.83, "volume_Å3_per_atom": 21.3, "magnetic_order": "none", "formation_energy_with_spin_orbit_eV_per_atom": -0.065, "band_gap_with_spin_orbit_eV": 0.0, "states_at_fermi_level_with_spin_orbit_per_eV_per_atom": 0.21, "dimensions_of_bonding": 3, "is_polar": false, "nearest_neighbours_Å": {"Au–Ge": 2.65, "Ge–Se": 2.73}, "neighbours": {"Au": "6 Ge (2 at 2.65 and 4 at 2.77 Å) [octahedron]", "Ge1": "4 Au at 2.77 Å and 2 Se at 2.83 Å", "Ge2": "1 Au at 2.65 Å and 5 Se (4 at 2.78 and 1 at 2.87 Å)", "Ge3": "6 Se (1 at 2.73, 4 at 2.77 and 1 at 2.80 Å) [GeSe₆ octahedron]", "Se1": "6 Ge (4 at 2.77, 1 at 2.80 and 1 at 2.87 Å)", "Se2": "6 Ge (1 at 2.73, 4 at 2.78 and 1 at 2.83 Å)"}, "shortest_distances_of_other_pairs_Å": {"Ge–Ge": 3.84, "Au–Au": 3.92}, "lowest_mixture_of_other_formulas": [{"formula": "GeSe2", "space_group": "P2_1/c", "share_of_atoms": 0.6, "formation_energy_eV_per_atom": -0.317, "structure_is_from": "the Materials Project"}, {"formula": "Ge", "share_of_atoms": 0.3}, {"formula": "Au", "share_of_atoms": 0.1}], "energy_above_that_mixture_meV_per_atom": 125}, "notes_on_the_results": {"notes": ["Through its 2 Se, Ge1 shares corners with 10 Ge (Ge–Se–Ge 86 to 180°). Through its 5 Se, Ge2 shares edges with 8 Ge, and corners with 9 Ge (Ge–Se–Ge 86 to 180°). Through its 6 Se, Ge3 shares edges with 12 Ge, and corners with 6 Ge (Ge–Se–Ge 179 to 180°). That count leaves out Au.", "No lower state came from starting with parallel spins."]}, "run_times": {"relaxation_and_ground_state": ["The learned potential PET-MAD, first guess at the structure, which DFT may not use (10 atoms): 14 s on 4 vCPUs (AMD EPYC).", "r²SCAN single point, 5 runs (10 atoms): from 9 s (243 k-points, light settings) to 19 s (243 k-points, spin-polarised, light settings) on 4 vCPUs (AMD EPYC), summing to 72 s.", "r²SCAN relaxation (10 atoms, 200 k-points, 5 steps): 9 s on 16 vCPUs (Intel Xeon).", "r²SCAN single point with band energies (10 atoms, 200 k-points, bands at 119 k-points): 11 s on 16 vCPUs (AMD EPYC).", "r²SCAN single point with density of states (10 atoms, 144 k-points, 1,152-point k-mesh for the density of states): 9 s on 16 vCPUs (AMD EPYC).", "r²SCAN+SOC single point with density of states (10 atoms, 144 k-points, 1,152-point k-mesh for the density of states): 31 s on 16 vCPUs (AMD EPYC).", "Together these used 22 vCPU-minutes."]}}